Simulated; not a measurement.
{"formula": "YMnRhSi2", "space_group": "I-4m2", "property": "magnetic moments under pressure", "method": {"name": "r²SCAN, from cells of slightly less and more volume with the shape and atoms relaxed, at 0 K", "program": "dft", "known_error": "In our tests of r²SCAN on three strongly magnetic metals, the net moment's fall with pressure was within 12% of the measured one in two of them, but three times too small in YFe₂, and in 29 crystals whose d ln m/d ln V was 1 or more, another meta-GGA found no magnetic order in half, and typically differed by a factor of two in the rest."}, "notes": ["The remaining notes are on the crystal's structure and ground state.", "r²SCAN can give a metal moments that are too large, or that the real one lacks, and can choose the wrong order."], "caution": "The crystal's structure or ground state is in some doubt; see the notes after the results.", "structure": {"cell": {"a": 3.975, "c": 10.369}, "sites": [["Y", "2a", 0, 0, 0], ["Mn", "2c", 0, 0.5, 0.25], ["Rh", "2d", 0, 0.5, 0.75], ["Si", "4e", 0, 0, 0.3845]], "relaxed_in": "r²SCAN", "starting_structure": "a calculated one, made by putting other elements into a structure from the Materials Project or the Crystallography Open Database and relaxing it with the learned potential PET-OMat"}, "values": {"log_moment_slope_with_log_volume": 0.86, "hydrostatic_bulk_modulus_GPa": 135}, "ground_state": {"method": "r²SCAN", "program": "dft", "energy_above_hull_meV_per_atom": 0, "magnetic_order": "antiferromagnetic"}, "notes_on_the_results": {"notes": ["With 2% less and more volume (steps of 0.02 in ln V), and the shape and atoms relaxed, in the same magnetic order, the pressure changes by +2.82 and −2.58 GPa, which is a bulk modulus of 135 GPa. Each 1% of volume changes a by 0.34% and c by 0.33%.", "The integral of the spin density's size, which is 0.81 μB per atom, changes by −1.76% when squeezed and by +1.68% when stretched, so d ln m/d ln V is 0.86.", "The remaining notes are on the crystal's structure and ground state.", "In its magnetic order, a distortion shifts atoms by up to 0.01 Å, which is averaged out in the structure that is given."]}, "run_times": {"this_property": ["r²SCAN relaxation in a fixed cell, 7 runs (10 atoms, 600 k-points, spin-polarised): from 29 s (2 steps) to 47 s (4 steps) on 16 vCPUs (AMD EPYC), summing to 4.2 min."]}}